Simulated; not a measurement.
{"formula": "AuCl", "space_group": "I4_1/amd", "property": "Seebeck coefficient against doping and temperature", "of": {"carriers": "holes"}, "method": {"name": "Boltzmann equation at a constant relaxation time, on HSE06's bands with spin–orbit coupling, as our own script fitted them to its levels and r²SCAN's", "program": "The DFT code and BoltzTraP2 26.3.1", "known_error": "In our only tests with gaps over 1 eV in r²SCAN, on three oxides and TiCoSb, whose gaps reach 2.2 eV, it fell short of all 14 measured coefficients, typically by a third."}, "notes": ["BoltzTraP2 interpolated the bands from 101 k-points that symmetry leaves distinct, and misses further points near the edges by about 1 meV.", "Each mass is that of one parabolic band with as many holes and the same conductivity or Seebeck coefficient.", "The values without an axis are for grains of all orientations side by side.", "While one sign of carrier conducts, the coefficient depends on how the relaxation time changes with energy, and not on its length. The second set of values has scattering in proportion to the density of states, which in doped crystals missed measurements by more, nearly always falling short, and sometimes had the wrong sign.", "The highest power factor is sought among the dopings of 10¹⁷ to 10²¹ per cm³ that give the coefficient the carriers' own sign, and leave the Fermi level within 0.5 eV of the gap.", "Doping only moves the Fermi level in the static crystal's bands, which is crude at 10²¹ per cm³. Phonon drag and polarons are left out, and whether the crystal can be so doped or so heated isn't calculated.", "The remaining notes are on the crystal's structure and ground state.", "In our tests on compounds of Rh, Ir, Pd, Pt or Au with oxygen or a halogen, the gap in r²SCAN+rVV10 was typically 30 to 50% narrower than HSE06's, which may itself be too wide.", "With spin–orbit coupling a gap in r²SCAN+rVV10 is usually too narrow, so it needn't be nearer the real one than the gap without."], "caution": "Some of these results are doubtful; see the notes after them.", "values": {"net_doping_per_cm3": [1e+18, 1e+19, 1e+20, 1e+21], "seebeck_coefficient_microvolt_per_K": {"300 K": [425, 235, 90, 35], "600 K": [533, 338, 164, 66], "900 K": [604, 407, 223, 94]}, "seebeck_coefficient_with_scattering_by_density_of_states_microvolt_per_K": {"300 K": [355, 168, 37, 4], "600 K": [455, 260, 89, 6], "900 K": [518, 321, 137, 17]}, "seebeck_coefficient_by_axis_microvolt_per_K": {"a": {"300 K": [426, 237, 100, 49], "600 K": [551, 356, 186, 93], "900 K": [637, 441, 258, 128]}, "c": {"300 K": [424, 234, 87, 25], "600 K": [527, 332, 155, 49], "900 K": [591, 394, 207, 71]}}, "conductivity_over_relaxation_time_1e18_per_ohm_m_s": {"300 K": [0.062, 0.6, 4.7, 25], "600 K": [0.048, 0.47, 4.1, 24], "900 K": [0.038, 0.38, 3.5, 23]}, "conductivity_over_relaxation_time_by_axis_1e18_per_ohm_m_s": {"a": {"300 K": [0.022, 0.21, 1.8, 14], "600 K": [0.018, 0.18, 1.7, 15], "900 K": [0.016, 0.16, 1.6, 14]}, "c": {"300 K": [0.14, 1.4, 11, 46], "600 K": [0.11, 1.0, 8.9, 44], "900 K": [0.082, 0.81, 7.2, 40]}}, "undoped_seebeck_coefficient_microvolt_per_K": {"900 K": -609}, "undoped_seebeck_coefficient_with_scattering_by_density_of_states_microvolt_per_K": {"900 K": -987}, "undoped_seebeck_coefficient_by_axis_microvolt_per_K": {"a": {"900 K": -865}, "c": {"900 K": -282}}, "undoped_conductivity_over_relaxation_time_1e18_per_ohm_m_s": {"900 K": 5.7e-05}, "undoped_conductivity_over_relaxation_time_by_axis_1e18_per_ohm_m_s": {"a": {"900 K": 4.8e-05}, "c": {"900 K": 7.5e-05}}, "undoped_carriers_of_each_sign_per_cm3": {"900 K": 310000000000000.0}, "fermi_level_below_the_valence_band_top_eV": {"300 K": [-0.06, 0.0, 0.11, 0.35], "600 K": [-0.19, -0.07, 0.08, 0.33], "900 K": [-0.35, -0.17, 0.02, 0.31]}, "conductivity_mass_in_electron_masses": {"300 K": [0.46, 0.47, 0.6, 1.1], "600 K": [0.59, 0.6, 0.69, 1.2], "900 K": [0.74, 0.74, 0.81, 1.2]}, "seebeck_mass_in_electron_masses": {"300 K": [0.59, 0.6, 0.68, 1.2], "600 K": [0.68, 0.69, 0.75, 1.1], "900 K": [0.79, 0.79, 0.84, 1.1]}, "highest_power_factor_over_relaxation_time_1e10_W_per_m_K2_s": {"300 K": 4.1, "600 K": 11, "900 K": 21}, "doping_at_that_power_factor_per_cm3": {"300 K": 4e+19, "600 K": 2e+20, "900 K": 5e+20}, "seebeck_coefficient_at_that_power_factor_microvolt_per_K": {"300 K": 136, "600 K": 134, "900 K": 121}, "gap_of_these_bands_eV": 1.78}, "structure": {"origin_choice": 2, "cell": {"a": 6.723, "c": 8.588}, "sites": [["Au", "8c", 0, 0, 0], ["Cl", "8e", 0, 0.25, 0.1844]], "relaxed_in": "r²SCAN+rVV10", "starting_structure": "a calculated one from the Materials Project"}, "ground_state": {"method": "r²SCAN+rVV10", "program": "dft", "energy_above_hull_meV_per_atom": 9, "magnetic_order": "none"}, "notes_on_the_results": {"notes": ["The bands are r²SCAN's, corrected by a fit to HSE06's own levels at 36 k-points. Near the edges the fit misses a point that is left out of it by about 8 meV, on average.", "The bands have a gap of 1.78 eV, against a gap of 1.42 eV in r²SCAN with spin–orbit coupling.", "Within 0.3 eV of their top, the valence bands have maxima at Γ (one valley).", "The undoped values hang on the gap, and the coefficient above all on the assumption that electrons and holes have the same relaxation time. At 900 K they hold only for a perfect crystal, since a real one's defects can outnumber so few carriers. At 900 K the coefficient can be tens of μV/K off, since the sums count no state over 18 kT from the Fermi level. At 300 and 600 K the gap is too wide for the sums to give them."]}, "run_times": {"this_property": ["r²SCAN single point, 2 runs (8 atoms): 6 s (75 k-points) and 8 s (192 k-points) on 4 vCPUs (AMD EPYC).", "r²SCAN single point with band energies, 2 runs (8 atoms, 75 k-points): 6 s (bands at 3 k-points) and 9 s (bands at 59 k-points) on 4 vCPUs (AMD EPYC).", "r²SCAN+SOC single point with band energies, 5 runs (8 atoms, 75 k-points): from 9 s (bands at 20 k-points) to 13 s (bands at 27 k-points) on 16 vCPUs (AMD EPYC), summing to 53 s.", "r²SCAN+SOC single point with band energies, 3 runs (8 atoms, 75 k-points): from 15 s (bands at 4 k-points) to 18 s (bands at 6 k-points) on 4 vCPUs (AMD EPYC), summing to 50 s.", "Gaussian-process model of a hybrid's correction to the bands, 3 runs: 1 s each on 4 vCPUs (AMD EPYC), summing to 3 s.", "HSE06+SOC single point with band energies, 2 runs (8 atoms, 3×3×3 k-mesh, light settings): 63 s (bands at 12 k-points) and 67 s (bands at 18 k-points) on 16 vCPUs (AMD EPYC).", "BoltzTraP2, band interpolation and Boltzmann transport (8 atoms, 5 bands, 101 irreducible k-points): 6 s on 4 vCPUs (AMD EPYC).", "BoltzTraP2, band interpolation and search for valleys (8 atoms, 5 bands, 101 irreducible k-points): 6 s on 4 vCPUs (AMD EPYC).", "Together these used 55 vCPU-minutes."]}}